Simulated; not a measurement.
{"subject": "A step of wet etching: the Ge–S bond of Ge(OH)₃–SGeH₃, attacked in water by HF₂⁻, with 3 further water molecules", "context": "The cluster is a free molecule that stands for one site of sulfur-passivated germanium, with no lattice to hold it. The etchant is met in buffered and dilute HF. Clusters and etchants are crossed systematically, so this needn't be a workable etch, and one step's rate isn't a film's etch rate.", "cluster_smiles": "[OH][Ge:1]([OH])([OH])[S:2][GeH3]", "etchant_smiles": "[F-:3].F", "numbered_atoms": "1 is the centre, 2 leaves it, and 3 or an atom like it attacks. Protons on N, O, S and halogens are free to move, so the names are of the starting forms.", "total_charge": -1, "method": {"search": "A learned potential (OrbMol-v2), with a correction for the solvent that we fitted to DFT, searched at random for the complexes, intermediates and saddles, with protons passing directly or by way of the other molecules. It kept only paths on which the named etchant breaks the named bond, though a water may bind the centre too, and which leave the cluster's other bonds whole. So an attack by another of the molecules, on another bond or on a capping group may be faster. Most of that search ran on a quicker network that we taught to copy the potential, which then refined the lowest. All structures are closed shells, so no path by way of radicals, or of the solid's own electrons and holes, was searched.", "structures_and_vibrations": "B3LYP-D4 in PySCF, in a C-PCM continuum of water with SMD's radii (but at least 2 Å for metals), then converged the lowest candidates, followed each saddle downhill to both its ends by relaxations in short steps, and gave the vibrations, by differences of its forces. Its basis is def2-SVP on H to F, and def2-TZVP on heavier atoms without the main groups' f functions, with diffuse functions on N, chalcogens and halogens. Every structure, vibration and energy here is from DFT or beyond. ", "energies": "Final energies are single points by PySCF, in the def2-TZVPD basis with density fitting, in SMD's continuum of water at 25 °C, with SMD18's radii for Br and I and at least 2 Å for each metal. Elements past Kr have def2's scalar-relativistic core potentials, and there is no other relativity, no spin–orbit coupling and no counterpoise correction. The second continuum is C-PCM, with 1.2 times the van der Waals radii (1.32 Å for H, and at least 2.4 Å for metals) and no surface tensions. The values in a vacuum are on the same structures. There most ions with two or more negative charges don't bind their last electrons, which only the basis holds in. CCSD(T) is a composite estimate of its basis limit in a vacuum, with ωB97M-V's solvation energy added: Hartree–Fock in quadruple zeta, MP2's correlation extrapolated from triple and quadruple zeta (both by PySCF), and Psi4's DLPNO-CCSD(T) less its local MP2 in triple zeta, with its normal cut-offs, but for a tight one on pairs and looser ones on triples. The bases are jun-cc-pV(n+d)Z for H, B to F and Al to Cl, cc-pwCVnZ for the d block, and aug-cc-pwCVnZ less its highest diffuse shell for the heavier p block, with core potentials from Cu on. The d block's outer cores and the heavier p block's d shells are correlated, and other cores are frozen. On 14 small reactions of ours, the local approximation was 0.014 eV (0.6% of their mean size) from canonical CCSD(T) on average, and at most 0.04 eV (3%), and bound every complex a little too weakly.", "charges_and_bond_orders": "Charges, Wiberg's bond orders (both in intrinsic atomic orbitals) and frontier levels are ωB97M-V's in SMD. Atoms are numbered by their lines in that point's own structure, and angles are in degrees.", "free_energies": "A free energy adds to each method's energy the zero-point and thermal terms of a rigid rotor and harmonic oscillator, with Grimme's free-rotor entropy for soft modes, at 1 mol/L. Each state is the lowest arrangement that was found for it, with no symmetry number or entropy of conformers, so values are for one bond. Changes of conformer and of hydrogen bonds, the moves of protons away from an intermediate's centre or within the reactants' and products' complexes, and a metal's uptake of water are all taken to be fast.", "barriers_and_rates": "The barrier is the largest rise in free energy along the path, from the separate reactants, their complex, or any intermediate that is reached before that rise's top. B3LYP-D4, with estimated thermal terms, judges which minima off the path are so reached. But where such a minimum seemed deep enough to raise the barrier, and its way in lay within about 30 kJ/mol of that top, ωB97M-V at 25 °C settles it for all methods. Every method's barrier is along the path that is lowest by ωB97M-V, which needn't be its own lowest. Rates are Eyring's, with no tunnelling or recrossing. The continuum is that of pure water at 25 °C at every temperature, which is a rough stand-in for a hot or concentrated bath, and its own entropy is counted in the energy. Bringing molecules together costs a gas's entropy here, so a barrier from the separate reactants probably grows too fast with temperature, by roughly 15 kJ/mol in 100 K, and these rates give no reliable activation energy."}, "known_errors": "These calculations missed their check against measurements, in every method. On 31 measured rates of molecules in water, ωB97M-V's barriers are 13 kJ/mol (17%) off on average, which is over a hundredfold in rate. It orders 49 of 53 clearly different pairs of molecules' rates rightly, but its differences are about as far off as the measured ones are large. Against 19 etch rates of Si, Ge and their compounds, each taken as one site's barrier, it's 27 kJ/mol (30%) off, and orders only 16 of 21 clear pairs rightly, so it doesn't predict selectivities. Its 22 activation energies are 30 kJ/mol (51%) too low on average. No molecule tested an oxidation, fluoride's attack on Si, or any bond of Si or Ge but Si–O, and nothing tested HfO₂, ZrO₂, a low-k film or any III–V compound but AlN. In our own tests, three new searches in place of the one, with an earlier and less thorough way of following them up, moved 102 barriers by 4 kJ/mol (6%) on average, 13 of them by over 10, and by at most 26. Converging and vibrating the structures again in a triple-zeta basis on every atom moved 21 smaller cases' barriers by 1.2 kJ/mol (1.4%) on average, and by at most 4. The forces leave out the grid's response. Adding it, on a finer grid, moved 34 structures' free energies by 0.3 kJ/mol on average (0.4% of a typical barrier), and by at most 3.", "separate_reactants": {"about": "The zero of every level is the cluster alone at 1 mol/L, and the etchant together with its waters at 1 mol/L, each in the continuum. The etchant's waters are arranged as in a further search, for forms with fewer hydrogen bonds, whose softer vibrations lower the free energy. ", "cluster": {"centre": "Ge2", "centre's_charge": 1.52, "centre's_neighbours": [{"atoms": "Ge2–S5", "group": "S(Ge), which leaves", "length_ang": 2.2, "bond_order": 0.97, "charge": -0.47, "hydrogen_bonds_accepted": 0}, {"atoms": "Ge2–O1", "group": "OH", "length_ang": 1.785, "bond_order": 0.76, "charge": -0.87, "hydrogen_bonds_accepted": 0, "angle_from_the_leaving_atom": 116}, {"atoms": "Ge2–O3", "group": "OH", "length_ang": 1.785, "bond_order": 0.76, "charge": -0.87, "hydrogen_bonds_accepted": 0, "angle_from_the_leaving_atom": 117}, {"atoms": "Ge2–O4", "group": "OH", "length_ang": 1.79, "bond_order": 0.77, "charge": -0.87, "hydrogen_bonds_accepted": 0, "angle_from_the_leaving_atom": 103}], "highest_filled_eV": -9.666, "lowest_empty_eV": 0.459}, "etchant_with_its_waters": {"molecules": "HF₂⁻ + 3 H₂O", "highest_filled_eV": -11.33, "imaginary_modes_counted_as_real_per_cm": ["52i"]}}, "mechanism": "associative: the centre takes a new group, and the bond breaks afterwards", "lowest_path_found": [{"point": "the reactants' complex", "molecules": "Ge₂H₆SO₃ + HF₂⁻ + 3 H₂O", "free_energy_at_25_C_kJ_per_mol": {"ωB97M-V": 15.1, "PBE0-D3(BJ)": 10.6, "r²SCAN-D4": 2.0, "LC-ωPBE-D3(BJ)": 21.4, "ωB97M-V in C-PCM": 8.1}, "energy_without_thermal_terms_by_ωB97M-V_kJ_per_mol": -65.5, "centre": "Ge2", "centre's_charge": 1.5, "centre's_neighbours": [{"atoms": "Ge2–S5", "group": "S(Ge), which leaves", "length_ang": 2.204, "bond_order": 0.97, "charge": -0.47, "hydrogen_bonds_accepted": 0}, {"atoms": "Ge2–O1", "group": "OH", "length_ang": 1.792, "bond_order": 0.73, "charge": -0.87, "hydrogen_bonds_accepted": 1, "angle_from_the_leaving_atom": 113}, {"atoms": "Ge2–O3", "group": "OH", "length_ang": 1.786, "bond_order": 0.77, "charge": -0.9, "hydrogen_bonds_accepted": 0, "angle_from_the_leaving_atom": 109}, {"atoms": "Ge2–O4", "group": "OH", "length_ang": 1.779, "bond_order": 0.8, "charge": -0.89, "hydrogen_bonds_accepted": 0, "angle_from_the_leaving_atom": 106}]}, {"point": "saddle 1", "what": "Between the two ends of its descents, Ge2–F7 forms.", "unstable_mode_per_cm": "90i", "that_mode_mostly_changes": ["Ge2–F7"], "free_energy_at_25_C_kJ_per_mol": {"ωB97M-V": 47.2, "PBE0-D3(BJ)": 47.8, "r²SCAN-D4": 42.3, "LC-ωPBE-D3(BJ)": 52.7, "ωB97M-V in C-PCM": 38.5}, "energy_without_thermal_terms_by_ωB97M-V_kJ_per_mol": -28.9, "centre": "Ge2", "centre's_charge": 1.51, "centre's_neighbours": [{"atoms": "Ge2–S5", "group": "S(Ge), which leaves", "length_ang": 2.224, "bond_order": 0.92, "charge": -0.46, "hydrogen_bonds_accepted": 1}, {"atoms": "Ge2–O1", "group": "OH", "length_ang": 1.789, "bond_order": 0.76, "charge": -0.87, "hydrogen_bonds_accepted": 0, "angle_from_the_leaving_atom": 116}, {"atoms": "Ge2–O3", "group": "OH", "length_ang": 1.812, "bond_order": 0.69, "charge": -0.84, "hydrogen_bonds_accepted": 1, "angle_from_the_leaving_atom": 109}, {"atoms": "Ge2–O4", "group": "OH", "length_ang": 1.792, "bond_order": 0.74, "charge": -0.84, "hydrogen_bonds_accepted": 1, "angle_from_the_leaving_atom": 115}, {"atoms": "Ge2–F7", "group": "F", "length_ang": 2.461, "bond_order": 0.14, "charge": -0.66, "hydrogen_bonds_accepted": 1, "angle_from_the_leaving_atom": 83}], "other_imaginary_modes_counted_as_real_per_cm": ["5i"]}, {"point": "intermediate 1", "what": "an adduct", "molecules": "Ge₂H₆SO₃F⁻ + HF + 3 H₂O", "free_energy_at_25_C_kJ_per_mol": {"ωB97M-V": 27.4, "PBE0-D3(BJ)": 32.0, "r²SCAN-D4": 19.9, "LC-ωPBE-D3(BJ)": 36.3, "ωB97M-V in C-PCM": 18.3}, "energy_without_thermal_terms_by_ωB97M-V_kJ_per_mol": -52.0, "centre": "Ge2", "centre's_charge": 1.52, "centre's_neighbours": [{"atoms": "Ge2–S5", "group": "S(Ge), which leaves", "length_ang": 2.238, "bond_order": 0.9, "charge": -0.48, "hydrogen_bonds_accepted": 0}, {"atoms": "Ge2–O1", "group": "OH", "length_ang": 1.901, "bond_order": 0.54, "charge": -0.8, "hydrogen_bonds_accepted": 1, "angle_from_the_leaving_atom": 101}, {"atoms": "Ge2–O3", "group": "OH", "length_ang": 1.817, "bond_order": 0.69, "charge": -0.84, "hydrogen_bonds_accepted": 1, "angle_from_the_leaving_atom": 122}, {"atoms": "Ge2–O4", "group": "OH", "length_ang": 1.806, "bond_order": 0.73, "charge": -0.88, "hydrogen_bonds_accepted": 0, "angle_from_the_leaving_atom": 119}, {"atoms": "Ge2–F8", "group": "F", "length_ang": 1.942, "bond_order": 0.4, "charge": -0.64, "hydrogen_bonds_accepted": 1, "angle_from_the_leaving_atom": 86}]}, {"point": "saddle 2", "what": "Between the two ends of its descents, Ge2–S5 breaks.", "unstable_mode_per_cm": "66i", "that_mode_mostly_changes": ["Ge2–S5"], "free_energy_at_25_C_kJ_per_mol": {"ωB97M-V": 72.2, "PBE0-D3(BJ)": 64.3, "r²SCAN-D4": 56.3, "LC-ωPBE-D3(BJ)": 79.7, "ωB97M-V in C-PCM": 54.1}, "energy_without_thermal_terms_by_ωB97M-V_kJ_per_mol": -5.9, "centre": "Ge2", "centre's_charge": 1.78, "centre's_neighbours": [{"atoms": "Ge2–S5", "group": "S(Ge), which leaves", "length_ang": 3.206, "bond_order": 0.14, "charge": -0.8, "hydrogen_bonds_accepted": 2}, {"atoms": "Ge2–O1", "group": "OH", "length_ang": 1.755, "bond_order": 0.82, "charge": -0.89, "hydrogen_bonds_accepted": 0, "angle_from_the_leaving_atom": 83}, {"atoms": "Ge2–O3", "group": "OH", "length_ang": 1.786, "bond_order": 0.73, "charge": -0.82, "hydrogen_bonds_accepted": 1, "angle_from_the_leaving_atom": 86}, {"atoms": "Ge2–O4", "group": "OH", "length_ang": 1.767, "bond_order": 0.81, "charge": -0.87, "hydrogen_bonds_accepted": 0, "angle_from_the_leaving_atom": 70}, {"atoms": "Ge2–F7", "group": "F", "length_ang": 1.781, "bond_order": 0.59, "charge": -0.6, "hydrogen_bonds_accepted": 0, "angle_from_the_leaving_atom": 170}]}, {"point": "the products' complex", "molecules": "GeH₃O₃F₂⁻ + GeH₄S + 3 H₂O", "free_energy_at_25_C_kJ_per_mol": {"ωB97M-V": 15.6, "PBE0-D3(BJ)": 27.3, "r²SCAN-D4": 9.3, "LC-ωPBE-D3(BJ)": 25.5, "ωB97M-V in C-PCM": 6.4}, "energy_without_thermal_terms_by_ωB97M-V_kJ_per_mol": -65.0, "centre": "Ge2", "centre's_charge": 1.79, "centre's_neighbours": [{"atoms": "Ge2–S5", "group": "SH(Ge), which leaves", "length_ang": 4.428, "bond_order": 0, "charge": -0.38, "hydrogen_bonds_accepted": 1}, {"atoms": "Ge2–O1", "group": "OH", "length_ang": 1.813, "bond_order": 0.68, "charge": -0.84, "hydrogen_bonds_accepted": 1}, {"atoms": "Ge2–O3", "group": "OH", "length_ang": 1.803, "bond_order": 0.72, "charge": -0.89, "hydrogen_bonds_accepted": 0}, {"atoms": "Ge2–O4", "group": "OH", "length_ang": 1.79, "bond_order": 0.74, "charge": -0.89, "hydrogen_bonds_accepted": 1}, {"atoms": "Ge2–F7", "group": "F", "length_ang": 1.852, "bond_order": 0.48, "charge": -0.66, "hydrogen_bonds_accepted": 0}, {"atoms": "Ge2–F8", "group": "F", "length_ang": 1.863, "bond_order": 0.47, "charge": -0.66, "hydrogen_bonds_accepted": 0}]}], "barrier": {"at_25_C_kJ_per_mol": {"ωB97M-V": 72.2, "PBE0-D3(BJ)": 64.3, "r²SCAN-D4": 56.3, "LC-ωPBE-D3(BJ)": 79.7, "ωB97M-V in C-PCM": 54.1}, "range_over_the_methods_kJ_per_mol": 25.6, "that_range_as_percent_of_ωB97M-V's_barrier": 35, "by_ωB97M-V_it_runs": "from the separate reactants to saddle 2", "its_parts_by_ωB97M-V_kJ_per_mol": {"energy_in_a_vacuum": -108.5, "the_continuum": 102.7, "zero_point_energy": 11.8, "thermal_enthalpy": -8.6, "minus_T_times_entropy": 74.8}, "the_same_rise_by_the_structures'_B3LYP-D4_kJ_per_mol": 81.6}, "rates": [{"celsius": 25, "barrier_by_ωB97M-V_kJ_per_mol": 72.2, "log10_of_the_rate_per_second_with_1_mol_per_L_of_etchant": {"ωB97M-V": 0.1, "PBE0-D3(BJ)": 1.5, "r²SCAN-D4": 2.9, "LC-ωPBE-D3(BJ)": -1.2, "ωB97M-V in C-PCM": 3.3}, "log10_of_the_dilute_rate_constant_from_the_separate_reactants_by_ωB97M-V_L_per_mol_s": 0.1}, {"celsius": 80, "barrier_by_ωB97M-V_kJ_per_mol": 85.6, "log10_of_the_rate_per_second_with_1_mol_per_L_of_etchant": {"ωB97M-V": 0.2, "PBE0-D3(BJ)": 1.4, "r²SCAN-D4": 2.6, "LC-ωPBE-D3(BJ)": -0.9, "ωB97M-V in C-PCM": 2.9}}], "ways_into_side_wells": [{"from": "the reactants' complex", "to": "an adduct", "point": "saddle 3", "what": "Between the two ends of its descents, Ge2–F7 forms and H14 moves from F8 to O4.", "unstable_mode_per_cm": "112i", "that_mode_mostly_changes": ["Ge2–F7"], "free_energy_at_25_C_kJ_per_mol": {"ωB97M-V": 77.0, "PBE0-D3(BJ)": 75.2, "r²SCAN-D4": 68.1, "LC-ωPBE-D3(BJ)": 83.0, "ωB97M-V in C-PCM": 63.0}, "energy_without_thermal_terms_by_ωB97M-V_kJ_per_mol": -3.4, "centre": "Ge2", "centre's_charge": 1.51, "centre's_neighbours": [{"atoms": "Ge2–S5", "group": "S(Ge), which leaves", "length_ang": 2.211, "bond_order": 0.94, "charge": -0.47, "hydrogen_bonds_accepted": 0}, {"atoms": "Ge2–O1", "group": "OH", "length_ang": 1.793, "bond_order": 0.74, "charge": -0.86, "hydrogen_bonds_accepted": 1, "angle_from_the_leaving_atom": 113}, {"atoms": "Ge2–O3", "group": "OH", "length_ang": 1.784, "bond_order": 0.77, "charge": -0.89, "hydrogen_bonds_accepted": 0, "angle_from_the_leaving_atom": 117}, {"atoms": "Ge2–O4", "group": "OH", "length_ang": 1.811, "bond_order": 0.68, "charge": -0.8, "hydrogen_bonds_accepted": 1, "angle_from_the_leaving_atom": 109}, {"atoms": "Ge2–F7", "group": "F", "length_ang": 2.615, "bond_order": 0.1, "charge": -0.81, "hydrogen_bonds_accepted": 2, "angle_from_the_leaving_atom": 89}], "other_changing_bonds": [{"atoms": "O4–H14", "length_ang": 1.398, "bond_order": 0.26}, {"atoms": "F8–H14", "length_ang": 1.02, "bond_order": 0.55}]}], "net_reaction": {"about": "That bond's reaction with the neutral reagent, between separate molecules in the continuum with no explicit water, each at 1 mol/L but for water, which is pure. Against eight measured equilibria, ωB97M-V's net reactions are 28 kJ/mol (109%) too favourable for the four in which HF replaces a borate's OH, and 6 (47%) off on average for the rest. Against the NBS tables (Wagman et al., J. Phys. Chem. Ref. Data 11, Suppl. 2, 1982), ωB97M-V in SMD hydrates a lone HF 14 kJ/mol (43%) too weakly, and a water 4 kJ/mol (16%) too strongly, which by itself makes the side with HF too high.", "smiles": "F + [OH][Ge]([OH])([OH])[S][GeH3] >> [OH][Ge]([OH])([OH])[F] + [SH][GeH3]", "free_energy_at_25_C_kJ_per_mol": {"ωB97M-V": -20.0, "PBE0-D3(BJ)": -11.8, "r²SCAN-D4": -21.0, "LC-ωPBE-D3(BJ)": -17.7, "CCSD(T)": -15.1, "ωB97M-V in C-PCM": -20.7}, "energy_without_thermal_terms_by_ωB97M-V_kJ_per_mol": -3.0}, "other_saddles_or_held_points": {"about": "These are the structures' own B3LYP-D4 energies, with no thermal terms, above the reactants' complex. None is on the paths above.", "list": [{"between": ["intermediate 1", "an adduct"], "is_a_saddle": true, "energy_kJ_per_mol": 72.6, "changing_bonds_ang": ["Ge–F 2.46", "F–H 1.08", "O–H 1.29"]}, {"between": ["intermediate 1", "an adduct"], "is_a_saddle": true, "energy_kJ_per_mol": 77.2, "changing_bonds_ang": ["Ge–F 2.31", "F–H 1.11", "O–H 1.57", "O–H 1.25", "O–H 1.02"]}, {"between": ["the products' complex", "an adduct"], "is_a_saddle": true, "energy_kJ_per_mol": 77.4, "changing_bonds_ang": ["Ge–S 3.27"]}, {"between": ["the products' complex", "an adduct"], "is_a_saddle": true, "energy_kJ_per_mol": 85.2, "changing_bonds_ang": ["Ge–S 3.04"]}]}, "starts_in_the_search": 8744, "series": ["Ge(OH)₃ bound to a bridge or a halogen, in which what changes is the group that leaves", "Ge(OH)₃–SGeH₃ with each etchant"], "structures_ang": {"the separate cluster": ["O -0.268 1.751 0.794", "Ge 0.867 0.628 -0.005", "O 1.536 -0.147 1.457", "O 2.142 1.496 -0.912", "S -0.013 -0.709 -1.515", "Ge -1.829 -1.496 -0.367", "H -0.791 2.261 0.155", "H 2.178 -0.843 1.243", "H 2.699 2.042 -0.332", "H -1.344 -2.040 0.982", "H -2.348 -2.597 -1.298", "H -2.829 -0.345 -0.203"], "the reactants' complex": ["O 0.559 -1.141 0.595", "Ge 1.496 0.314 0.131", "O 0.532 1.278 -1.023", "O 1.848 1.200 1.633", "S 3.450 -0.154 -0.774", "Ge 2.751 -1.200 -2.679", "F -1.822 2.042 0.054", "F -3.011 0.102 0.286", "O -0.609 1.959 2.551", "O -1.491 -1.680 -1.086", "O -1.465 -0.700 2.484", "H -0.121 -1.379 -0.093", "H -0.337 1.556 -0.644", "H 0.997 1.529 2.033", "H 1.616 -2.163 -2.309", "H 2.291 -0.132 -3.680", "H 4.011 -1.932 -3.156", "H -2.440 1.077 0.165", "H -1.334 -1.329 -1.976", "H -1.032 2.180 1.695", "H -2.117 -1.045 -0.668", "H -0.683 -0.919 1.929", "H -2.153 -0.503 1.816", "H -0.934 1.043 2.715"], "saddle 1": ["O -2.089 -1.791 -1.412", "Ge -0.700 -0.855 -0.782", "O -1.161 0.813 -1.317", "O 0.816 -0.976 -1.729", "S -0.441 -0.845 1.426", "Ge -1.941 0.767 2.025", "F 0.031 -3.194 -0.559", "F 0.904 -4.373 1.251", "O 0.300 3.010 -0.574", "O 1.875 1.690 1.266", "O 3.115 0.483 -0.972", "H -1.899 -2.730 -1.241", "H -2.111 0.992 -1.222", "H 0.513 -3.839 0.462", "H -3.235 0.531 1.236", "H -2.122 0.511 3.527", "H -1.341 2.149 1.745", "H 1.119 -1.897 -1.624", "H 0.845 3.252 -1.338", "H -0.229 2.232 -0.875", "H 1.309 0.924 1.474", "H 1.316 2.234 0.660", "H 2.325 -0.012 -1.275", "H 2.800 0.925 -0.153"], "intermediate 1": ["O -1.934 -1.039 0.192", "Ge -0.259 -0.936 1.085", "O -0.713 0.759 1.555", "O -0.750 -2.289 2.177", "S 1.138 -1.345 -0.613", "Ge -0.175 -1.972 -2.344", "F -2.911 0.521 -1.346", "F 1.329 -0.694 2.176", "O 2.821 1.447 1.458", "O 1.823 2.596 -0.936", "O -0.974 2.443 -0.595", "H -2.221 -1.947 0.012", "H -0.014 1.136 2.113", "H 2.143 2.173 -0.110", "H -0.911 -0.760 -2.928", "H -1.153 -3.067 -1.896", "H 0.848 -2.526 -3.351", "H -2.480 -0.155 -0.697", "H 2.336 0.634 1.725", "H 3.739 1.163 1.335", "H 0.845 2.521 -0.894", "H -0.024 -2.488 2.790", "H -0.891 1.890 0.219", "H -1.613 1.935 -1.128"], "saddle 2": ["O 1.118 -1.408 -0.949", "Ge -0.636 -1.473 -0.902", "O -1.455 0.093 -0.646", "O -1.375 -2.908 -0.183", "S -0.138 -1.474 2.265", "Ge -1.875 -0.344 3.010", "F -1.074 -1.731 -2.609", "F 1.596 2.488 -2.246", "O 2.062 -0.042 -3.048", "O 0.277 2.181 -0.304", "O 1.674 1.068 1.679", "H 1.451 -0.906 -1.749", "H -1.977 0.112 0.178", "H -1.191 -2.828 0.785", "H -2.813 -1.216 3.880", "H -1.446 0.883 3.852", "H -2.744 0.202 1.839", "H 1.001 2.349 -1.363", "H -0.389 1.470 -0.484", "H 1.528 -0.213 -3.839", "H 0.841 1.804 0.432", "H 2.527 0.732 1.363", "H 1.136 0.253 1.871", "H 1.902 0.906 -2.832"], "the products' complex": ["O 1.444 -0.963 -0.870", "Ge 1.260 0.727 -1.499", "O 2.174 1.239 -2.967", "O 0.202 1.884 -0.636", "S -0.178 1.204 2.661", "Ge 1.186 -0.593 2.861", "F 2.696 1.285 -0.470", "F -0.136 0.105 -2.564", "O -2.459 -0.548 0.911", "O -0.818 -2.384 -0.310", "O -2.531 1.548 -0.857", "H 2.134 -0.992 -0.188", "H -2.580 0.760 -0.258", "H -0.755 1.750 -0.845", "H 0.534 -1.812 2.193", "H 2.538 -0.258 2.214", "H 1.317 -0.800 4.377", "H -1.880 -1.225 0.478", "H 1.645 1.042 -3.756", "H 0.109 1.462 1.357", "H -1.179 -2.650 -1.169", "H -1.883 -0.126 1.578", "H -2.849 1.230 -1.716", "H 0.009 -1.884 -0.525"], "saddle 3": ["O 0.689 0.705 1.679", "Ge -0.235 -0.760 1.213", "O 0.598 -2.270 1.672", "O -0.071 -0.850 -0.589", "S -2.381 -0.608 1.723", "Ge -3.326 -1.568 -0.115", "F 0.339 -0.724 3.765", "F 2.109 -1.176 -1.582", "O -0.925 1.384 -1.721", "O 3.110 1.406 -1.692", "O 1.030 2.620 -0.295", "H 0.780 0.560 2.655", "H 0.713 -2.135 2.641", "H 1.193 -1.057 -1.150", "H -4.788 -1.743 0.322", "H -3.200 -0.611 -1.307", "H -2.639 -2.913 -0.380", "H -0.463 -0.047 -1.049", "H -0.274 1.954 -1.230", "H -1.799 1.643 -1.389", "H 3.955 1.435 -1.219", "H 2.836 0.466 -1.662", "H 0.941 2.033 0.488", "H 1.808 2.254 -0.778"]}, "run_times": ["search by a learned potential (OrbMol-v2) plus a model of solvation (24 atoms): 657 s on 32 vCPUs (AMD EPYC).", "convergence of saddles, with the descents to their ends, by B3LYP-D4 in C-PCM water, in PySCF, 8 runs (24 atoms): 492 to 1,733 s each on 8 vCPUs (AMD EPYC, Intel Xeon).", "relaxation of the lowest candidates by B3LYP-D4 in C-PCM water, in PySCF, 3 runs (24 atoms): 394 to 696 s each on 8 vCPUs (AMD EPYC).", "vibrations by B3LYP-D4 in C-PCM water, in PySCF, 7 runs (12 to 24 atoms): 142 to 1,364 s each on 16 vCPUs (AMD EPYC, Intel Xeon).", "def2-TZVPD single points in PySCF, in four functionals in SMD water, and in ωB97M-V also in C-PCM and a vacuum, 16 runs (2 to 24 atoms): 11 to 1,623 s each on 4 vCPUs (AMD EPYC, Intel Xeon).", "search by a learned potential (OrbMol-v2) plus a model of solvation, 3 runs (12 atoms): 49 to 333 s each on 16 vCPUs (AMD EPYC).", "relaxation of the lowest candidates by B3LYP-D4 in C-PCM water, in PySCF, 8 runs (2 to 12 atoms): 12 to 239 s each on 4 vCPUs (AMD EPYC, Intel Xeon).", "vibrations by B3LYP-D4 in C-PCM water, in PySCF, 6 runs (2 to 12 atoms): 7 to 189 s each on 4 vCPUs (AMD EPYC, Intel Xeon).", "search by a learned potential (OrbMol-v2) plus a model of solvation, 3 runs (2 to 8 atoms): 11 to 182 s each on 4 vCPUs (AMD EPYC)."]}